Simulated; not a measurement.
{"formula": "BaLu2O4", "space_group": "Fd-3m", "property": "spin–orbit splittings at the band edges", "method": {"name": "r²SCAN with spin–orbit coupling", "program": "dft", "known_error": "In our tests on 11 semiconductors with no atom heavier than tellurium, r²SCAN's split-off energies were typically 5% under the measured ones (in Carrier and Wei, arXiv:cond-mat/0403409), while its gaps are usually too narrow, and its spin splittings have had only one test against measurement (Sakano et al., arXiv:1205.3005)."}, "notes": ["The bands, and so the gap, were made self-consistent with spin–orbit coupling, with no atom moved.", "The crystal has an inversion, which with time reversal keeps every level twofold, so no band's spins are split.", "r²SCAN puts lutetium's filled 4f level too high, so it may form the valence top here or mix into it, where a real crystal's doesn't.", "Coordinates of k are in the reciprocal axes of the conventional cell.", "The remaining notes are on the crystal's structure and ground state.", "The gap in r²SCAN is typically 20 to 30% too narrow, by our tests."], "caution": "The crystal's structure or ground state is in some doubt; see the notes after the results.", "values": {"r²SCAN_gap_without_the_coupling_eV": 3.37, "r²SCAN_gap_with_the_coupling_eV": 3.29, "valence_top_at": "near k = (0.96, 0, 0)", "conduction_bottom_at": "Γ", "valence_spin_splitting_meV": 0, "valence_spin_splitting_coefficient_α_eV_Å": 0, "conduction_spin_splitting_meV": 0, "conduction_spin_splitting_coefficient_α_eV_Å": 0}, "structure": {"origin_choice": 2, "cell": {"a": 9.787}, "sites": [["Ba", "8a", 0.125, 0.125, 0.125], ["Lu", "16d", 0.5, 0.5, 0.5], ["O", "32e", 0.2714, 0.2714, 0.2714]], "relaxed_in": "r²SCAN", "starting_structure": "a calculated one from the Open Quantum Materials Database"}, "ground_state": {"method": "r²SCAN", "program": "dft", "energy_above_hull_meV_per_atom": 45, "magnetic_order": "none"}, "notes_on_the_results": {"notes": ["Without the coupling, neither edge is a threefold level that lies clear of the other bands, so no split-off energy is given.", "The remaining notes are on the crystal's structure and ground state.", "Another structure of this formula, one from the Materials Project in space group Pnma, lies 45 meV per atom below the crystal."]}, "run_times": {"this_property": ["r²SCAN+SOC single point with band energies (14 atoms, 4×4×4 k-mesh, with a search for the band edges over many further k-points): 13 s on 16 vCPUs (AMD EPYC)."]}}